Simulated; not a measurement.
{"formula": "Pd5RhSe12", "space_group": "C2/m", "property": "electric field gradients and quadrupole couplings", "method": {"name": "r²SCAN+rVV10", "program": "dft", "known_error": "In our tests on 74 crystals, 83 quadrupole couplings of various elements lay typically 10% from the measured ones, and within 25% four times in five, though small ones can be far off."}, "notes": ["The gradients are for atoms at rest. Vzz is the tensor's principal value of largest size. A site's number counts its element's sites in the structure's order."], "caution": "Some of these results are doubtful; see the notes after them.", "structure": {"cell": {"a": 6.426, "b": 11.129, "c": 10.65, "beta": 78.5}, "sites": [["Pd", "2a", 0, 0, 0], ["Pd", "4g", 0, 0.3333, 0], ["Pd", "4h", 0, 0.1666, 0.5], ["Rh", "2d", 0, 0.5, 0.5], ["Se", "4i", 0.2106, 0, 0.3759], ["Se", "4i", 0.3745, 0, 0.875], ["Se", "8j", 0.2063, 0.3348, 0.3759], ["Se", "8j", 0.1254, 0.1667, 0.125]], "relaxed_in": "r²SCAN+rVV10", "starting_structure": "a calculated one from the Alexandria database"}, "values": {"sites": {"Pd1": {"Vzz_1e21_V_per_m2": null}, "Pd2": {"Vzz_1e21_V_per_m2": null}, "Pd3": {"Vzz_1e21_V_per_m2": null}, "Rh": {"Vzz_1e21_V_per_m2": 4.07, "asymmetry": 0.02, "Vzz_axis": "at 59° to its shortest bond (to Se)"}, "Se1": {"Vzz_1e21_V_per_m2": -9.17, "asymmetry": 0.57}, "Se2": {"Vzz_1e21_V_per_m2": 2.85, "asymmetry": 0.07}, "Se3": {"Vzz_1e21_V_per_m2": -9.17, "asymmetry": 0.6}, "Se4": {"Vzz_1e21_V_per_m2": 2.77, "asymmetry": 0.14}}}, "ground_state": {"method": "r²SCAN+rVV10", "program": "dft", "energy_above_hull_meV_per_atom": 21, "magnetic_order": "none"}, "notes_on_the_results": {"notes": ["In 10²¹ V/m², Vzz comes out as +2.6 (asymmetry 0.02) at Pd1, +2.59 (asymmetry 0.04) at Pd2 and +3.14 (asymmetry 0.03) at Pd3. That isn't given as a value, since it's what is left of large parts that cancel, on which our codes have disagreed.", "By Löwdin's projections, Rh's d orbitals hold 8.13 electrons, and dxy + dx²−y² − (dxz + dyz)/2 − dz² is −0.01, with z along the axis of Vzz. These counts move charge from anions to cations, so they compare only between sites with like neighbours, and to about 0.03 electron. A positive imbalance makes Vzz more positive, but uneven p orbitals, which aren't counted, often outweigh it.", "At Se1, Se2, Se3 and Se4, a coarser mesh of k-points may change the gradient by up to a quarter, or by 0.04 × 10²¹ V/m² where it is small."]}, "run_times": {"this_property": ["r²SCAN+rVV10 single point with electric field gradients, 2 runs (18 atoms): 39 s (288 k-points) and 76 s (540 k-points) on 16 vCPUs (Intel Xeon).", "r²SCAN+rVV10 single point (18 atoms, 288 k-points): 89 s on 16 vCPUs (Intel Xeon).", "Together these used 54 vCPU-minutes."]}}